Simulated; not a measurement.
{"formula": "TaWO5", "space_group": "C2/c", "property": "band gap and magnetic moments under pressure", "method": {"name": "r²SCAN+U (U = 3 eV on W), from cells of slightly less and more volume with the shape and atoms relaxed, at 0 K", "program": "dft", "known_error": "In our tests of r²SCAN on nine mostly stiff crystals without moments, the gap's dE/d ln V was on average 1.0 eV from the measured one and its dE/dP 7 meV per GPa, though a soft crystal's error per GPa can be many times that, and those tests say nothing of a magnet's slopes."}, "notes": ["The slopes leave out spin–orbit coupling, which can change them.", "The remaining notes are on the crystal's structure and ground state.", "The gap in r²SCAN+U may be too narrow, but a U on Mo or W can also open a gap in a crystal that is really a metal.", "The magnetic orders were compared without spin–orbit coupling, which is strong on W, and can change which is lowest.", "r²SCAN+U can choose the wrong magnetic order, or give one to a crystal that really has none.", "A U can give moments to a compound with one d electron that really has none, as it does the metal SrVO₃, and VO₂, whose ions really pair."], "caution": "Some of these results are doubtful; see the notes after them.", "values": {"gap_slope_with_pressure_meV_per_GPa": -6.0, "gap_slope_with_log_volume_eV": 1.3, "least_direct_gap_slope_with_log_volume_eV": 0.72, "log_moment_slope_with_log_volume": 0.47, "hydrostatic_bulk_modulus_GPa": 218}, "structure": {"cell": {"a": 8.41, "b": 6.267, "c": 7.117, "beta": 114.77}, "sites": [["Ta", "4e", 0, 0.4714, 0.25], ["W", "4a", 0, 0, 0], ["O", "4e", 0, 0.1437, 0.25], ["O", "8f", 0.0148, 0.3159, 0.9545], ["O", "8f", 0.244, 0.0287, 0.6309]], "relaxed_in": "r²SCAN+U (U = 3 eV on W)", "starting_structure": "a calculated one from the Alexandria database"}, "ground_state": {"method": "r²SCAN+U", "program": "dft", "energy_above_hull_meV_per_atom": 29, "band_gap_eV": 1.71, "band_gap_with_spin_orbit_eV": 1.7, "magnetic_order": "antiferromagnetic"}, "notes_on_the_results": {"notes": ["With 2% less and more volume (steps of 0.02 in ln V), and the shape and atoms relaxed, in the same magnetic order, the pressure changes by +4.67 and −4.03 GPa, which is a bulk modulus of 218 GPa. Each 1% of volume changes a by 0.36%, b by 0.19% and c by 0.57%, and the angles too.", "The r²SCAN+U gap changes by −23 meV when squeezed and by +28 meV when stretched, so dE/d ln V is 1.30 eV and dE/dP is −6.0 meV per GPa.", "The least direct gap changes by −13 meV when squeezed and by +16 meV when stretched, so its dE/d ln V is 0.72 eV and its dE/dP is −3.3 meV per GPa.", "The integral of the spin density's size, which is 0.16 μB per atom, changes by −0.93% when squeezed and by +0.95% when stretched, so d ln m/d ln V is 0.47.", "A slope of under 1 eV in the volume is within the method's error, so even its sign is unsure.", "The remaining notes are on the crystal's structure and ground state.", "One compound that might be among its lowest competing phases, W₈O₂₁ (from the Materials Project, space group Pbam, with 116 atoms in its primitive cell), went uncalculated, so the energy above the hull may be too low."]}, "run_times": {"this_property": ["r²SCAN+U relaxation in a fixed cell, 9 runs (28 atoms, 120 k-points, spin-polarised): from 23 s (1 step) to 3.0 min (5 steps) on 16 vCPUs, summing to 11 min.", "r²SCAN+U single point with band energies, 3 runs (28 atoms, 120 k-points, spin-polarised): from 21 s (bands at 27 k-points) to 29 s (bands at 50 k-points) on 16 vCPUs (AMD EPYC), summing to 75 s.", "Together these used 3.2 vCPU-hours."]}}